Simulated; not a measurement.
{"formula": "Rb2Li2GeO4", "space_group": "P-1", "property": "Bader charges", "method": {"name": "r²SCAN, with Bader's analysis of the density", "program": "our DFT code", "known_error": "In our tests on over 100 crystals, our DFT code's and VASP's mean charges of an element differed by 0.01 e in the median, and by about 0.3 e at most, in perchlorates, where our DFT code's match a calculation with all the electrons."}, "notes": ["Sites are numbered by element in the order of the structure's list, and are given only where an element's atoms differ by 0.05 e or more.", "A Bader charge is not an oxidation state: in a salt it's usually smaller, and in an alloy it also counts how the atoms share the space.", "Our own script averages the atoms' charges, and gives any maximum of the density on a bond between two like atoms of a non-metal or metalloid to those atoms.", "The remaining notes are on the crystal's structure and ground state.", "The gap in r²SCAN is typically 20 to 30% too narrow, by our tests."], "values": {"mean_charges_e": {"Rb": 0.84, "Li": 0.89, "Ge": 2.34, "O": -1.45}, "charges_of_unlike_sites_e": {"O1": -1.48, "O2": -1.38, "O3": -1.49, "O4": -1.46}, "mean_basin_volumes_Å3": {"Rb": 24.6, "Li": 3.0, "Ge": 8.2, "O": 17.8}}, "structure": {"cell": {"a": 5.596, "b": 5.727, "c": 8.802, "alpha": 83.55, "beta": 74.19, "gamma": 85.35}, "sites": [["Rb", "2i", 0.0275, 0.1505, 0.2695], ["Rb", "2i", 0.2867, 0.7236, 0.0217], ["Li", "2i", 0.195, 0.5898, 0.4203], ["Li", "2i", 0.4273, 0.1836, 0.4392], ["Ge", "2i", 0.3556, 0.3148, 0.7235], ["O", "2i", 0.1327, 0.3595, 0.6103], ["O", "2i", 0.2285, 0.2015, 0.9179], ["O", "2i", 0.401, 0.8673, 0.3916], ["O", "2i", 0.4874, 0.4284, 0.2779]], "relaxed_in": "r²SCAN", "starting_structure": "a calculated one from the Materials Project"}, "ground_state": {"method": "r²SCAN", "program": "our DFT code", "energy_above_hull_meV_per_atom": 0, "magnetic_order": "none"}, "run_times": {"this_property": ["Our DFT code, r²SCAN single point with Bader charges (18 atoms, 168 k-points): 13 s on 16 vCPUs (AMD EPYC)."]}}